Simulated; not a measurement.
{"formula": "Y2TiGaN", "space_group": "P4/mmm", "property": "Bader charges", "method": {"name": "r²SCAN, with Bader's analysis of the density", "program": "our DFT code", "known_error": "In our tests on over 100 crystals, our DFT code's and VASP's mean charges of an element differed by 0.01 e in the median, and by about 0.3 e at most, in perchlorates, where our DFT code's match a calculation with all the electrons."}, "notes": ["A Bader charge is not an oxidation state: in a salt it's usually smaller, and in an alloy it also counts how the atoms share the space.", "Our own script averages the atoms' charges, and gives any maximum of the density on a bond between two like atoms of a non-metal or metalloid to those atoms.", "Electrons between the atoms, as in an electride, count as an atom's unless the density has a maximum there.", "The remaining notes are on the crystal's structure and ground state.", "r²SCAN can give a metal moments that are too large, or that the real one lacks, and can choose the wrong order."], "values": {"mean_charges_e": {"Y": 1.56, "Ti": 0.89, "Ga": -1.97, "N": -2.04}, "mean_basin_volumes_Å3": {"Y": 16.1, "Ti": 15.7, "Ga": 33.0, "N": 14.3}}, "structure": {"cell": {"a": 4.829, "c": 4.082}, "sites": [["Y", "2e", 0, 0.5, 0.5], ["Ti", "1a", 0, 0, 0], ["Ga", "1c", 0.5, 0.5, 0], ["N", "1b", 0, 0, 0.5]], "relaxed_in": "r²SCAN", "starting_structure": "a calculated one from the Alexandria database"}, "ground_state": {"method": "r²SCAN", "program": "our DFT code", "energy_above_hull_meV_per_atom": 77, "magnetic_order": "ferromagnetic"}, "run_times": {"this_property": ["Our DFT code, r²SCAN single point with Bader charges (5 atoms, 896 k-points, spin-polarised): 62 s on 4 vCPUs (Intel Xeon)."]}}